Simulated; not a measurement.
{"formula": "AlPS4", "space_group": "P-42c", "property": "point defect", "of": {"defect": "interstitial S"}, "method": {"name": "HSE06 supercell at one k-point, with the atoms held where r²SCAN+rVV10 left them after a search in PBEsol, and corrected for its size", "program": "VASP 6.6.1, with our DFT code for the band gap and the permittivities, and pydefect 0.10.1 for the correction", "known_error": "This sort of defect wasn't checked systematically, but donors' levels deeper than 0.1 eV were 0.3 eV from measured ones on average, and anion vacancies' 0.5 eV."}, "notes": ["Charges from +2 to −2 were calculated, in a supercell of 48 atoms whose images lie 11.4 Å apart. There, at one mean-value k-point, away from Γ, VASP relaxed 16 defect structures with PBEsol, and then, with r²SCAN+rVV10, the best at each charge that the defect held. A relaxation stops, often at its first step in the second functional, once it is predicted to gain under 4 meV more in the first or 8 meV in the second, and that gain is counted. One that runs out of steps may have up to 50 meV left. The size correction (after Kumagai and Oba) uses a static permittivity of 4.8 to 5.8 by axis.", "Each charge's spin was chosen in PBEsol, at a k-point that splits degenerate levels, so a higher one may be the true one. Only its likeliest places were calculated, so a lower one may have been missed. Only the nearest neighbours are listed, so longer bonds may be left out.", "The remaining notes are on the crystal's structure and ground state.", "The gap in r²SCAN+rVV10 is typically 20 to 30% too narrow, by our tests."], "caution": "Some of these results are doubtful; see the notes after them.", "values": {"host_band_gap_eV": 3.73, "stable_charges": [1, 0, -2], "transition_levels": [{"charges": "+1/0", "above_valence_band_eV": 0.27, "below_conduction_band_eV": 3.45}, {"charges": "0/-2", "above_valence_band_eV": 2.92, "below_conduction_band_eV": 0.8}]}, "structure": {"cell": {"a": 5.678, "c": 8.967}, "sites": [["Al", "2a", 0, 0, 0.25], ["P", "2b", 0.5, 0, 0.25], ["S", "8n", 0.2042, 0.2764, 0.6235]], "relaxed_in": "r²SCAN+rVV10", "starting_structure": "a calculated one from the Materials Project"}, "ground_state": {"method": "r²SCAN+rVV10", "program": "our DFT code", "energy_above_hull_meV_per_atom": 0, "magnetic_order": "none"}, "notes_on_the_results": {"notes": ["VASP then ran HSE06 on five of the defect's structures and on the perfect cell, with the atoms held. Those are the states that were stable in r²SCAN or might become so, and the hybrid hasn't tested any other charge. The valence-band top is the perfect cell's highest level, moved by r²SCAN's step from its k-point to the true top, and the gap of 3.7 eV is HSE06's by our DFT code.", "As the Fermi level rises through the gap, the defect's charge goes from +1 to 0, then −2. (+1/0) lies 0.27 eV above the valence-band top and 3.45 eV below the conduction-band bottom. (0/−2) lies 2.92 eV above the valence-band top and 0.80 eV below the conduction-band bottom. It takes more than one electron at once (negative U), and there the charge −1 lies 0.45 eV higher.", "Counting from the valence-band top, the study from r²SCAN+rVV10's energies, in the same gap, has (+1/0) at 0.43 eV; (0/−2) at 2.85 eV.", "At a charge of −2, it has 2 Al at 2.22 Å, and 2 S atoms have moved 0.8 to 1.0 Å away from it. At a charge of 0, it has 1 S at 2.05 Å and 1 Al at 2.22 Å, and one S atom has moved 0.8 Å away from it. At a charge of +1, with one unpaired electron and 68% of the atoms' spin on two S, it has 1 S at 1.99 Å and 1 Al at 2.30 Å.", "At a charge of +2 and −2 at least one starting structure didn't settle, or rearranged the whole cell, and is left out.", "HSE06 often makes so wide a gap too narrow, by a few tenths of an eV or, in the widest, by over 2 eV, so levels may lie further from one edge or both than is given, and one just inside the true gap may be missed."]}, "run_times": {"this_property": ["Our DFT code, r²SCAN single point, 2 runs (12 atoms): 7 s (36 k-points) and 13 s (150 k-points) on 4 vCPUs (AMD EPYC).", "Our DFT code, r²SCAN single point with band energies, 4 runs (12 atoms): from 8 s (64 k-points, bands at 4 k-points) to 15 s (36 k-points, bands at 44 k-points) on 4 vCPUs (AMD EPYC), summing to 43 s.", "Our DFT code, HSE06 single point with band energies (12 atoms, 32 k-points, bands at 2 k-points): 41 s on 16 vCPUs (AMD EPYC).", "Our DFT code, r²SCAN DFPT Γ-point phonons, permittivity and Born charges with their ground state (12 atoms, 36 k-points, further k-points of its own for the field's response): 16 s on 16 vCPUs (AMD EPYC).", "pydefect, finite-size charge corrections, 19 runs: 2 to 4 s each on 4 vCPUs, summing to 55 s.", "Its runs, timed or not, include those on the perfect crystal, and the semilocal search for the defect's structures."]}}